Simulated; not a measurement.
{"formula": "MnHfO3", "space_group": "R-3", "property": "phonon spectrum", "method": {"name": "harmonic phonons by finite displacements in r²SCAN+U", "program": "The DFT code for the forces and phonopy 4.13 for the interpolation, with our own scripts for the force constants and sums", "known_error": "In our tests of r²SCAN on magnetic insulators, mostly with a U, the highest optical frequency at Γ, without any longitudinal shift, was typically 1% from the measured one and at worst 35% (17 crystals), and the entropy, which lacks the spins' part, up to 22% too low (4)."}, "notes": ["The force constants are from frozen waves at 4 distinct wavevectors, on a superlattice that is at least 10 Å across.", "The LO–TO splitting is from Born charges and ε∞ found by perturbation theory with PBEsol+U, on the crystal as relaxed in PBEsol+U, with a U of 3.9 eV on Mn, so the longitudinal modes and the highest frequency are less sure than the rest.", "The optical frequencies at Γ are without the shift of the longitudinal modes.", "The sums over the modes are given whether or not the crystal survives to each temperature, and leave out anharmonicity, thermal expansion and the spins' part.", "An instability between the calculated wavevectors could be missed, as could a weak one to a uniform strain.", "The Debye temperature is that of a Debye spectrum with the same mean frequency, and can lie far from the usual one, which rests on the sound waves.", "The dispersion's lines are in the reciprocal axes of the conventional cell, and run from Γ up to the wave that doubles the primitive cell. A point with * is interpolated, which is least sure for the lowest branches, and can make a real mode imaginary. At ζ = 0 the longitudinal modes have their shift for that direction.", "Wavevectors q are in the reciprocal axes of the conventional cell.", "The values leave out spin–orbit coupling.", "The remaining notes are on the crystal's structure and ground state.", "In our tests on oxides of divalent Mn or Ni, the gap in r²SCAN with a U was mostly too narrow, by up to 1.8 eV.", "r²SCAN+U can choose the wrong magnetic order, or give one to a crystal that really has none."], "structure": {"cell": {"a": 5.407, "c": 14.462}, "sites": [["Mn", "6c", 0, 0, 0.1393], ["Hf", "6c", 0, 0, 0.3527], ["O", "18f", 0.0168, 0.308, 0.2539]], "relaxed_in": "r²SCAN+U (U = 1.7 eV on Mn)", "starting_structure": "a calculated one from the Open Quantum Materials Database"}, "values": {"has_imaginary_modes": false, "highest_frequency_cm-1": 679, "optical_frequencies_at_gamma_cm-1": [118, 168, 168, 174, 174, 176, 202, 211, 211, 254, 254, 279, 279, 299, 337, 396, 396, 434, 446, 446, 470, 490, 490, 560, 560, 651, 656], "highest_longitudinal_frequency_at_gamma_cm-1": 667, "frequencies_at_zone_boundary_cm-1": {"q = (0, 0, 3/2)": [61, 61, 103, 121, 128, 128, 168, 207, 207, 209, 209, 221, 267, 267, 292, 292, 306, 357, 364, 364, 462, 462, 486, 525, 525, 529, 529, 590, 648, 679], "q = (0, 1/2, 1)": [71, 90, 104, 124, 129, 145, 154, 158, 180, 192, 221, 232, 263, 277, 277, 292, 315, 342, 400, 402, 424, 446, 480, 480, 523, 532, 553, 616, 664, 664], "q = (1/2, 0, 1/2)": [73, 83, 90, 111, 132, 134, 188, 188, 191, 207, 215, 222, 245, 253, 270, 284, 309, 371, 377, 418, 418, 444, 453, 477, 517, 532, 590, 618, 664, 670]}, "dispersion_cm-1": {"(ζ, 0, 0)": {"ζ = 0": [0, 0, 0, 118, 168, 170, 174, 174, 176, 202, 211, 211, 254, 254, 279, 299, 337, 343, 396, 434, 446, 446, 460, 470, 490, 560, 560, 651, 652, 656], "ζ = 3/4*": [60, 87, 100, 106, 140, 142, 160, 177, 190, 212, 220, 227, 255, 270, 279, 297, 309, 355, 372, 409, 440, 454, 475, 483, 521, 525, 564, 609, 650, 675], "ζ = 3/2": [71, 90, 104, 124, 129, 145, 154, 158, 180, 192, 221, 232, 263, 277, 277, 292, 315, 342, 400, 402, 424, 446, 480, 480, 523, 532, 553, 616, 664, 664]}, "(ζ, ζ, 0)": {"ζ = 0": [0, 0, 0, 118, 168, 170, 174, 174, 176, 202, 211, 211, 254, 254, 279, 299, 337, 343, 396, 434, 446, 446, 460, 470, 490, 560, 560, 651, 652, 656], "ζ = 1/3*": [78, 89, 97, 119, 123, 136, 154, 170, 194, 209, 222, 227, 258, 265, 281, 294, 310, 350, 392, 405, 431, 444, 450, 461, 515, 536, 597, 607, 664, 669], "ζ = 1/2": [71, 90, 104, 124, 129, 145, 154, 158, 180, 192, 221, 232, 263, 277, 277, 292, 315, 342, 400, 402, 424, 446, 480, 480, 523, 532, 553, 616, 664, 664]}, "(0, 0, ζ)": {"ζ = 0": [0, 0, 0, 118, 168, 168, 174, 174, 176, 211, 211, 249, 254, 254, 279, 279, 337, 345, 396, 396, 446, 446, 470, 490, 490, 560, 560, 586, 656, 667], "ζ = 3/4*": [43, 43, 85, 112, 142, 142, 170, 194, 194, 213, 213, 235, 260, 260, 285, 285, 318, 355, 379, 379, 456, 456, 478, 501, 501, 551, 551, 588, 650, 676], "ζ = 3/2": [61, 61, 103, 121, 128, 128, 168, 207, 207, 209, 209, 221, 267, 267, 292, 292, 306, 357, 364, 364, 462, 462, 486, 525, 525, 529, 529, 590, 648, 679]}}, "density_of_states": {"bin_width_cm-1": 40, "percent_of_modes": [0, 5, 8, 9, 9, 9, 9, 8, 3, 4, 6, 9, 4, 4, 3, 3, 7]}, "mean_frequency_cm-1": 325, "mean_frequency_by_element_cm-1": {"Mn": 180, "Hf": 162, "O": 427}, "debye_temperature_of_the_mean_frequency_K": 623, "widest_gap_cm-1": 0, "zero_point_energy_meV_per_atom": 60.4, "vibrational_free_energy_meV_per_atom": {"50 K": 60, "100 K": 58, "200 K": 48, "298 K": 30, "600 K": -62, "1000 K": -241}, "vibrational_entropy_J_per_K_mol_atoms": {"50 K": 1.5, "100 K": 5.4, "200 K": 14.0, "298 K": 21.2, "600 K": 36.5, "1000 K": 48.8}, "isochoric_heat_capacity_J_per_K_mol_atoms": {"50 K": 3.2, "100 K": 8.6, "200 K": 16.1, "298 K": 19.9, "600 K": 23.4, "1000 K": 24.4}, "isochoric_specific_heat_at_298_K_J_per_g_K": 0.353, "mean_on_site_force_constant_N_per_m": {"Mn": 119, "Hf": 399, "O": 192}, "rms_displacement_along_one_axis_at_298_K_Å": {"Mn": 0.081, "Hf": 0.064, "O": 0.079}, "rms_displacement_along_one_axis_at_0_K_Å": {"Mn": 0.044, "Hf": 0.028, "O": 0.055}, "rms_displacement_by_axis_at_298_K_Å": {"Mn": {"c": 0.083, "perpendicular to c": 0.08}, "Hf": {"c": 0.069, "perpendicular to c": 0.062}, "O": {"c": 0.083, "perpendicular to c": 0.077}}}, "ground_state": {"method": "r²SCAN+U", "program": "dft", "energy_above_hull_meV_per_atom": 31, "magnetic_order": "antiferromagnetic"}, "notes_on_the_results": {"notes": ["The zone's boundary is listed only where a wave doubles the cell. The softest mode there has 80% of its kinetic energy on Hf and 13% on O, and moves the atoms mostly perpendicular to c. Hf moves furthest.", "The spectrum has no gap wider than 6 cm⁻¹.", "The forces are those of its calculated antiferromagnetic order at 0 K."]}, "run_times": {"this_property": ["r²SCAN+U single point, 11 runs (10 atoms, 128 k-points, spin-polarised): 20 to 46 s each on 4 vCPUs (AMD EPYC), summing to 6.9 min.", "r²SCAN+U single point, 37 runs (20 atoms, 64 k-points, spin-polarised): 19 to 29 s each on 16 vCPUs, summing to 15 min.", "PBEsol+U single point, 2 runs (10 atoms, spin-polarised): 10 s (98 k-points) and 18 s (7×7×7 k-mesh) on 4 vCPUs (AMD EPYC).", "PBEsol+U relaxation (10 atoms, 98 k-points, spin-polarised, 6 steps): 15 s on 4 vCPUs (AMD EPYC).", "PBEsol+U single point with band energies (10 atoms, 7×7×7 k-mesh, bands at 89 k-points, spin-polarised): 12 s on 16 vCPUs (AMD EPYC).", "PBEsol+U single point with band energies, 2 runs (10 atoms, 7×7×7 k-mesh, spin-polarised): 20 s (bands at 26 k-points) and 22 s (bands at 41 k-points) on 4 vCPUs (AMD EPYC).", "PBEsol+U DFPT permittivity and Born charges with their ground state (10 atoms, 98 k-points, further k-points of its own for the field's response, spin-polarised): 18 s on 16 vCPUs (AMD EPYC).", "phonopy, phonon spectrum and thermal properties from given force constants (10 atoms): 5 s on 4 vCPUs (AMD EPYC).", "phonopy, phonon density of states from given force constants (10 atoms): 4 s on 4 vCPUs (AMD EPYC).", "phonopy, phonon dispersion from given force constants (10 atoms): 2 s on 4 vCPUs (AMD EPYC).", "Together these used 4.7 vCPU-hours."]}}